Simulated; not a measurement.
{"formula": "LaYRu", "space_group": "P2_1/c", "property": "Bader charges", "method": {"name": "r²SCAN, with Bader's analysis of the density", "program": "our DFT code", "known_error": "In our tests on over 100 crystals, our DFT code's and VASP's mean charges of an element differed by 0.01 e in the median, and by about 0.3 e at most, in perchlorates, where our DFT code's match a calculation with all the electrons."}, "notes": ["A Bader charge is not an oxidation state: in a salt it's usually smaller, and in an alloy it also counts how the atoms share the space.", "Our own script averages the atoms' charges, and gives any maximum of the density on a bond between two like atoms of a non-metal or metalloid to those atoms.", "Electrons between the atoms, as in an electride, count as an atom's unless the density has a maximum there."], "structure": {"cell": {"a": 6.66, "b": 6.909, "c": 9.987, "beta": 130.08}, "sites": [["La", "4e", 0.1552, 0.0633, 0.3884], ["Y", "4e", 0.3673, 0.5664, 0.6067], ["Ru", "4e", 0.3139, 0.7492, 0.3293]], "relaxed_in": "r²SCAN", "starting_structure": "a calculated one from the Alexandria database"}, "values": {"mean_charges_e": {"La": 1.02, "Y": 1.32, "Ru": -2.34}, "mean_basin_volumes_Å3": {"La": 27.7, "Y": 22.1, "Ru": 38.2}}, "ground_state": {"method": "r²SCAN", "program": "our DFT code", "energy_above_hull_meV_per_atom": 58, "magnetic_order": "none"}, "run_times": {"this_property": ["Our DFT code, r²SCAN single point with Bader charges (12 atoms, 256 k-points): 56 s on 16 vCPUs (Intel Xeon)."]}}